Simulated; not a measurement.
{"material": "amorphous SiO₂/largely crystalline HfO₂ with an oxide layer of 50% Ga and 50% Lu", "family": "dipole layers between amorphous silica and largely crystalline hafnia", "design": {"dopant": "Ga", "codopant": "Lu", "share": 50}, "added_cations_1e14_per_cm2": {"Ga": 3.63, "Lu": 3.63}, "method": "Learned potentials made this structure. NEP89 quenched the two films, and PET-MAD relaxed them, and then, with every mass set to 25 u, melted the middle of the stack at 5000 K, held it at 3200 K for 4.5 ps, cooled it to 1400 K in 9 ps and then to 100 K, and relaxed it. r²SCAN at 500 eV (PAW, Γ point, dipole correction) then relaxed it for up to 12 steps, towards 0.12 eV/Å. Atoms tagged 0 stayed where the potentials put them, and those tagged 2 moved as one body. The undoped stacks' and crystalline oxides' values were calculated beforehand in the DFT code, with the same PAW files. A threshold shift is the vacuum step of a blank, which is the same stack with a layer of HfO₂, less this stack's.", "check_against_measurements": "This method missed its check: for six elements, differences between mean shifts were 0.32 V off, where 0.25 was allowed and predicting no change gives 0.44. That supports a large change's direction, and not its size. The other quantities are unchecked. No measured shift was compared for Ga. No measured shift was compared for Lu.", "limits": "There is no silicon channel, gate metal or fixed charge, and the layer was put at the interface by hand. The potentials have no explicit long-range electrostatics. PET-MAD's energies favour large dipoles more than r²SCAN's do, so it probably exaggerates differences between layers. The slab's free faces can set its gap. The melt's height is fixed by an assumed volume for each oxide, which the added thickness mostly repeats.", "note": "This is one small glass. Its step scatters from glass to glass by 0.6 to 1.2 V, depending on the layer, so only the mean of many is a prediction. A state's shares are as the DFT code divides it among the atoms, and another division would give other shares.", "zero_of_the_shifts": "The blank only adds HfO₂ to HfO₂, which should shift nothing, yet its vacuum step lies 0.26 ± 0.05 V from that of the stack with no layer, for an unknown cause. So the zero of these shifts is unsure by about that much, and those from the blank were mostly more negative than the measured ones.", "threshold_shift_of_all_cells_V": {"mean": 0.022, "standard_error": 0.071, "cells": 127, "mean_from_the_stack_with_no_layer": 0.288}, "r2SCAN": {"vacuum_step_hafnia_less_silica_eV": -1.784, "slab_gap_eV": 3.899, "highest_filled_state_shares": {"O": 0.94, "Si": 0.0, "Hf": 0.05, "Lu": 0.0, "Ga": 0.0}, "lowest_empty_state_shares": {"O": 0.38, "Si": 0.0, "Hf": 0.61, "Lu": 0.0, "Ga": 0.0}, "threshold_shift_V": 0.432, "largest_force_left_eV_per_angstrom": 0.092, "dopants": {"Ga": {"effective_coordination_number": 3.92, "oxygen_bond_angstrom": 1.843, "share_of_its_oxygens_on_Si": 0.27, "share_of_its_oxygens_on_Hf": 0.67}, "Lu": {"effective_coordination_number": 5.38, "oxygen_bond_angstrom": 2.217, "share_of_its_oxygens_on_Si": 0.22, "share_of_its_oxygens_on_Hf": 0.72}}, "Si_O_Si_bridges": 45, "oxygens_on_one_Si": 6, "O_O_bonds": 0}, "structure_from_the_learned_potentials": {"cell_angstrom": [10.5, 10.5, 29.0], "elements": "O O O O Si O O Si O Si O Si O O O O O Si Si O O Si Si Si O Si O O O Si O O O Si Si O O O Si O Si O O Si O Si O O Si O O O O O Si O O O O O O Si O Si Si O O O Si O O Si O O Hf O O O O O Hf O Hf Hf O O O Hf Hf O Hf Hf O O Hf Hf O O O O O O O O O Hf O O Hf Hf O O O O O O O Hf O O O Hf Hf Hf O Hf Hf O O O Hf O O O Hf O O O Hf O Hf O Hf O Lu Ga O Lu O O O O Ga O O Lu O Ga O O Ga O Lu O", "tags": "11101010110011101010101001111111010100000111000000000001100111001111000111221212221211212222211111112212122121221211212111211122221221122111212211111111111111111111", "positions_angstrom": [[2.177, 5.221, 15.638], [7.999, 8.306, 9.91], [9.616, 2.447, 12.478], [5.884, 2.443, 5.669], [1.205, 9.299, 11.73], [0.564, 1.267, 5.584], [7.213, 1.483, 12.083], [8.22, 1.629, 8.469], [8.264, 5.835, 9.609], [4.276, 5.481, 10.438], [4.979, 0.571, 7.434], [3.121, 4.092, 7.851], [6.506, 9.389, 11.746], [0.621, 9.126, 10.198], [0.584, 5.374, 12.054], [8.508, 2.124, 5.429], [0.185, 9.848, 12.908], [9.2, 8.319, 6.046], [1.569, 8.241, 9.186], [8.0, 7.351, 5.44], [5.602, 0.742, 10.102], [5.835, 0.018, 8.687], [7.529, 8.177, 11.476], [1.862, 1.843, 8.946], [3.276, 1.653, 5.8], [4.376, 8.028, 9.085], [8.532, 2.078, 9.967], [3.425, 4.901, 9.203], [7.943, 4.098, 11.557], [1.722, 6.337, 11.454], [5.718, 4.746, 10.545], [1.481, 6.743, 9.861], [7.012, 6.582, 7.717], [7.243, 5.338, 10.806], [3.934, 6.487, 6.338], [3.056, 8.867, 9.45], [9.583, 1.3, 7.666], [5.411, 6.386, 5.644], [4.66, 1.943, 6.618], [0.157, 7.94, 5.397], [6.974, 6.236, 6.116], [1.716, 7.818, 12.208], [3.089, 1.961, 10.071], [8.314, 2.522, 11.504], [1.915, 0.639, 7.854], [9.534, 1.0, 6.062], [1.792, 3.168, 7.983], [2.84, 7.321, 5.479], [8.152, 7.243, 8.677], [7.395, 0.229, 8.281], [2.162, 9.77, 5.593], [4.149, 7.168, 7.78], [7.429, 4.682, 5.797], [3.195, 5.057, 6.564], [1.643, 8.293, 5.976], [2.278, 10.498, 11.743], [4.714, 7.036, 10.278], [9.048, 9.944, 5.795], [7.467, 2.858, 7.711], [7.013, 6.659, 11.729], [1.773, 2.447, 12.588], [6.018, 0.449, 11.651], [4.41, 3.12, 7.708], [1.981, 0.748, 6.209], [2.039, 1.543, 11.291], [0.783, 1.624, 10.162], [5.63, 8.951, 8.797], [3.602, 9.105, 14.844], [7.337, 3.072, 6.103], [9.196, 7.953, 7.649], [1.437, 8.235, 7.573], [9.513, 9.031, 13.755], [0.532, 0.607, 19.256], [4.232, 0.654, 20.183], [2.223, 0.53, 23.175], [0.47, 6.929, 23.6], [8.809, 10.285, 14.533], [2.226, 9.777, 21.591], [1.177, 0.359, 15.543], [5.724, 9.784, 21.588], [9.222, 0.532, 23.173], [5.723, 7.257, 21.788], [9.548, 9.705, 19.377], [5.723, 0.534, 23.172], [8.16, 0.779, 19.107], [3.502, 7.545, 17.045], [5.723, 2.007, 21.782], [1.127, 1.175, 17.368], [7.474, 8.371, 22.071], [7.474, 4.489, 23.545], [5.723, 5.784, 23.176], [0.475, 3.117, 22.073], [3.974, 4.488, 23.548], [0.272, 3.37, 19.954], [8.147, 2.398, 17.976], [5.117, 8.214, 15.985], [7.042, 8.025, 16.912], [5.828, 6.145, 18.851], [3.038, 1.331, 18.077], [0.914, 5.829, 19.556], [0.473, 4.487, 23.545], [9.224, 7.252, 21.779], [0.863, 7.217, 17.157], [7.476, 6.931, 23.598], [7.358, 8.884, 19.863], [7.474, 3.121, 22.071], [2.223, 7.25, 21.785], [9.682, 4.831, 17.315], [3.972, 8.369, 22.075], [9.565, 5.077, 19.446], [7.474, 9.739, 23.546], [0.472, 9.736, 23.542], [7.753, 3.966, 19.355], [2.223, 2.0, 21.784], [1.966, 9.524, 17.798], [3.525, 8.482, 19.842], [3.971, 6.93, 23.603], [5.612, 4.258, 19.278], [9.224, 2.003, 21.784], [8.697, 8.314, 12.587], [3.908, 3.451, 20.009], [2.086, 4.087, 19.373], [3.973, 3.12, 22.073], [3.832, 5.502, 16.574], [4.874, 3.854, 17.355], [2.602, 10.305, 19.598], [2.223, 5.78, 23.177], [5.723, 4.535, 21.59], [3.972, 1.68, 23.599], [3.974, 9.738, 23.548], [4.826, 1.762, 17.176], [7.472, 1.681, 23.597], [9.221, 9.78, 21.588], [5.165, 6.38, 15.397], [6.056, 0.213, 19.654], [9.224, 4.53, 21.587], [0.473, 1.678, 23.603], [8.738, 6.802, 18.874], [2.081, 7.401, 18.741], [0.591, 8.494, 19.949], [9.223, 5.783, 23.171], [4.254, 1.484, 15.393], [0.474, 8.366, 22.07], [2.225, 4.529, 21.592], [9.354, 7.171, 16.775], [0.493, 3.771, 12.838], [5.581, 10.265, 17.766], [1.732, 8.735, 15.814], [9.32, 9.263, 17.482], [0.112, 3.542, 14.661], [3.132, 5.584, 18.53], [3.161, 5.559, 11.633], [0.684, 4.333, 16.236], [4.766, 0.665, 12.602], [1.514, 3.252, 17.522], [7.602, 10.199, 16.349], [6.098, 9.687, 14.967], [7.013, 7.469, 18.702], [9.687, 1.762, 16.784], [6.966, 1.802, 16.552], [4.577, 0.097, 14.281], [10.151, 8.051, 14.867], [10.233, 1.402, 14.401], [6.099, 2.185, 18.953]]}, "structure_after_r2SCAN": {"cell_angstrom": [10.5, 10.5, 29.0], "elements": "O O O O Si O O Si O Si O Si O O O O O Si Si O O Si Si Si O Si O O O Si O O O Si Si O O O Si O Si O O Si O Si O O Si O O O O O Si O O O O O O Si O Si Si O O O Si O O Si O O Hf O O O O O Hf O Hf Hf O O O Hf Hf O Hf Hf O O Hf Hf O O O O O O O O O Hf O O Hf Hf O O O O O O O Hf O O O Hf Hf Hf O Hf Hf O O O Hf O O O Hf O O O Hf O Hf O Hf O Lu Ga O Lu O O O O Ga O O Lu O Ga O O Ga O Lu O", "tags": "11101010110011101010101001111111010100000111000000000001100111001111000111221212221211212222211111112212122121221211212111211122221221122111212211111111111111111111", "positions_angstrom": [[2.194, 5.208, 15.438], [7.975, 8.312, 9.888], [9.653, 2.448, 12.416], [5.884, 2.443, 5.669], [1.222, 9.296, 11.685], [0.564, 1.267, 5.584], [7.252, 1.458, 12.079], [8.22, 1.629, 8.469], [8.276, 5.839, 9.612], [4.287, 5.48, 10.424], [4.979, 0.571, 7.434], [3.121, 4.092, 7.851], [6.47, 9.388, 11.716], [0.622, 9.127, 10.166], [0.591, 5.37, 12.005], [8.508, 2.124, 5.429], [0.178, 9.852, 12.826], [9.2, 8.319, 6.046], [1.58, 8.238, 9.174], [8.0, 7.351, 5.44], [5.63, 0.779, 10.081], [5.835, 0.018, 8.687], [7.49, 8.175, 11.44], [1.862, 1.843, 8.946], [3.276, 1.653, 5.8], [4.379, 8.027, 9.083], [8.538, 2.098, 9.954], [3.422, 4.902, 9.199], [7.925, 4.093, 11.571], [1.739, 6.335, 11.428], [5.726, 4.743, 10.505], [1.5, 6.739, 9.838], [7.012, 6.582, 7.717], [7.243, 5.331, 10.794], [3.934, 6.487, 6.338], [3.061, 8.868, 9.448], [9.583, 1.3, 7.666], [5.411, 6.386, 5.644], [4.66, 1.943, 6.618], [0.157, 7.94, 5.397], [6.974, 6.236, 6.116], [1.732, 7.82, 12.177], [3.114, 1.934, 10.039], [8.322, 2.524, 11.491], [1.915, 0.639, 7.854], [9.534, 1.0, 6.062], [1.792, 3.168, 7.983], [2.84, 7.321, 5.479], [8.152, 7.243, 8.677], [7.395, 0.229, 8.281], [2.162, 9.77, 5.593], [4.149, 7.168, 7.78], [7.429, 4.682, 5.797], [3.195, 5.057, 6.564], [1.643, 8.293, 5.976], [2.306, 10.48, 11.721], [4.722, 7.036, 10.272], [9.048, 9.944, 5.795], [7.467, 2.858, 7.711], [6.99, 6.655, 11.712], [1.84, 2.465, 12.549], [6.033, 0.466, 11.621], [4.41, 3.12, 7.708], [1.981, 0.748, 6.209], [2.085, 1.528, 11.274], [0.802, 1.619, 10.171], [5.629, 8.956, 8.803], [3.623, 9.06, 14.652], [7.337, 3.072, 6.103], [9.196, 7.953, 7.649], [1.437, 8.235, 7.573], [9.512, 9.031, 13.659], [0.623, 0.586, 19.06], [4.315, 0.648, 20.026], [2.311, 0.537, 22.993], [0.558, 6.936, 23.418], [8.803, 10.265, 14.44], [2.314, 9.784, 21.409], [1.221, 0.326, 15.379], [5.812, 9.791, 21.406], [9.31, 0.538, 22.991], [5.811, 7.264, 21.606], [9.63, 9.702, 19.196], [5.811, 0.541, 22.99], [8.253, 0.776, 18.907], [3.566, 7.497, 16.833], [5.811, 2.014, 21.6], [1.227, 1.157, 17.196], [7.562, 8.378, 21.889], [7.562, 4.496, 23.363], [5.811, 5.79, 22.994], [0.563, 3.124, 21.891], [4.062, 4.495, 23.366], [0.353, 3.366, 19.777], [8.235, 2.42, 17.802], [5.15, 8.133, 15.742], [7.047, 7.983, 16.74], [5.892, 6.134, 18.716], [3.114, 1.338, 17.94], [0.989, 5.828, 19.401], [0.561, 4.494, 23.363], [9.312, 7.259, 21.597], [0.897, 7.188, 16.991], [7.564, 6.938, 23.416], [7.432, 8.887, 19.685], [7.562, 3.128, 21.889], [2.311, 7.256, 21.603], [9.718, 4.783, 17.188], [4.06, 8.376, 21.893], [9.637, 5.083, 19.299], [7.562, 9.746, 23.364], [0.56, 9.743, 23.36], [7.838, 3.948, 19.23], [2.311, 2.007, 21.602], [2.063, 9.503, 17.603], [3.608, 8.465, 19.656], [4.059, 6.936, 23.421], [5.688, 4.244, 19.103], [9.312, 2.01, 21.602], [8.681, 8.303, 12.519], [3.982, 3.462, 19.834], [2.162, 4.088, 19.201], [4.061, 3.127, 21.891], [3.862, 5.447, 16.352], [4.935, 3.847, 17.18], [2.703, 10.286, 19.414], [2.311, 5.787, 22.995], [5.811, 4.542, 21.408], [4.06, 1.687, 23.417], [4.062, 9.745, 23.366], [4.89, 1.767, 17.015], [7.56, 1.688, 23.415], [9.309, 9.787, 21.406], [5.187, 6.303, 15.153], [6.142, 0.235, 19.49], [9.312, 4.536, 21.405], [0.561, 1.685, 23.421], [8.779, 6.791, 18.72], [2.149, 7.384, 18.547], [0.676, 8.495, 19.769], [9.311, 5.79, 22.989], [4.226, 1.471, 15.273], [0.562, 8.373, 21.888], [2.313, 4.536, 21.41], [9.384, 7.134, 16.613], [0.538, 3.758, 12.769], [5.646, 10.29, 17.622], [1.762, 8.705, 15.628], [9.358, 9.225, 17.321], [0.126, 3.53, 14.568], [3.181, 5.566, 18.308], [3.176, 5.562, 11.624], [0.73, 4.323, 16.104], [4.764, 0.727, 12.528], [1.599, 3.243, 17.351], [7.605, 10.183, 16.252], [6.114, 9.683, 14.829], [7.056, 7.467, 18.542], [9.766, 1.748, 16.633], [7.029, 1.806, 16.401], [4.574, 0.086, 14.177], [10.166, 8.026, 14.731], [10.225, 1.394, 14.336], [6.184, 2.196, 18.792]]}, "run_times": ["melt and quench of 2 cells with the learned potential PET-MAD, 64 runs (164 atoms): 2,019 to 6,539 s each on 4 vCPUs (AMD EPYC, Intel Xeon).", "r²SCAN relaxation, 128 runs (164 atoms): 152 to 1,283 s each on 16 vCPUs (AMD EPYC, Intel Xeon).", "HSE06 single point, 3 runs (164 atoms): 629 to 732 s each on 16 vCPUs (AMD EPYC)."]}